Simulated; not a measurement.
{"formula": "C4H14F4N2O2V", "space_group": "P-1", "property": "effective masses", "method": {"name": "r²SCAN+rVV10 without spin–orbit coupling or phonons, as the bare bands' conductivity masses, averaged over each edge's carriers at 300 K", "program": "The DFT code and BoltzTraP2 26.3.1"}, "notes": ["A carrier's mass is the harmonic mean over directions.", "The distance to the next band is the least at one k-point, among the states within 0.1 eV of the edge.", "A density-of-states mass is that of one band with both spins which would hold as many carriers.", "The moments are held in their order, which a real crystal may have lost at 300 K. Another order, even of nearly the same energy, can halve or double a heavy mass.", "Values are capped at 50 mₑ. A heavier mass is only rough, and the interpolation's noise can make it far too light.", "The calculated cell is nearly 2 copies of a smaller one. That folds the bands, so the next band can be the same one, brought from another wavevector.", "The remaining notes are on the crystal's structure and ground state.", "Without a U, the gap in r²SCAN+rVV10 of a compound with moments on an open d shell can be several times too narrow.", "r²SCAN+rVV10 can choose the wrong magnetic order, or give one to a crystal that really has none."], "caution": "Some of these results are doubtful; see the notes after them.", "values": {"electron_mass_mₑ": 15, "electron_masses_by_direction_mₑ": {"at 4° from a": 6.2, "at 13° from [011]": 28, "at 10° from [01−1]": "over 50"}, "electron_density_of_states_mass_mₑ": 6.9, "effective_density_of_conduction_states_at_300_K_per_cm3": 4.6e+20, "distance_to_the_next_conduction_band_of_its_spin_eV": 0.02, "distance_to_the_conduction_bottom_of_the_other_spin_eV": 0.7, "hole_mass_mₑ": "over 50", "hole_masses_by_direction_mₑ": {"at 14° from [110]": "over 50", "at 12° from [101]": "over 50", "at 17° from [1−1−1]": "over 50"}, "hole_density_of_states_mass_mₑ": 24, "effective_density_of_valence_states_at_300_K_per_cm3": 2.9e+21, "distance_to_the_next_valence_band_of_its_spin_eV": 0.0, "distance_to_the_valence_top_of_the_other_spin_eV": "over 3"}, "structure": {"cell": {"a": 5.568, "b": 8.104, "c": 9.507, "alpha": 97.62, "beta": 99.17, "gamma": 103.74}, "sites": [["N", "2i", 0.0356, 0.2242, 0.4146], ["N", "2i", 0.072, 0.7467, 0.8853], ["H", "2i", 0.0177, 0.4688, 0.3719], ["H", "2i", 0.0495, 0.3711, 0.1109], ["H", "2i", 0.0572, 0.9932, 0.8482], ["H", "2i", 0.0875, 0.8937, 0.5832], ["H", "2i", 0.0795, 0.2845, 0.7955], ["H", "2i", 0.1416, 0.2762, 0.5174], ["H", "2i", 0.1811, 0.7986, 0.9894], ["H", "2i", 0.2086, 0.1243, 0.0923], ["H", "2i", 0.2441, 0.6466, 0.5636], ["H", "2i", 0.2718, 0.3891, 0.9371], ["H", "2i", 0.3094, 0.1044, 0.3566], ["H", "2i", 0.3534, 0.6339, 0.8268], ["H", "2i", 0.3506, 0.3234, 0.3304], ["H", "2i", 0.3836, 0.852, 0.8013], ["V", "2i", 0.4439, 0.7348, 0.2549], ["C", "2i", 0.0755, 0.1331, 0.1634], ["C", "2i", 0.1132, 0.6572, 0.6356], ["C", "2i", 0.2146, 0.1981, 0.3183], ["C", "2i", 0.2527, 0.725, 0.7895], ["O", "2i", 0.1966, 0.7352, 0.3252], ["O", "2i", 0.2316, 0.2846, 0.8645], ["F", "2i", 0.2821, 0.5417, 0.0939], ["F", "2i", 0.2982, 0.0815, 0.624], ["F", "2i", 0.4019, 0.8889, 0.1219], ["F", "2i", 0.4126, 0.4133, 0.6388]], "relaxed_in": "r²SCAN+rVV10", "starting_structure": "a measured one from the Crystallography Open Database"}, "ground_state": {"method": "r²SCAN+rVV10", "program": "dft", "energy_above_hull_meV_per_atom": 85, "magnetic_order": "ferromagnetic", "kind_of_order_is_decided_in_this_method": false}, "notes_on_the_results": {"notes": ["Electrons: 6.19 mₑ at 4° from a, 28.1 at 13° from [011] and 280 at 10° from [01−1], with a harmonic mean of 14.9. Their density-of-states mass, that of one band with both spins which would hold as many carriers as all their valleys do, is 6.95 mₑ. At the edge's own wavevector, the next band of its spin lies 0.07 eV higher. Among the states within 0.1 eV of the edge, that vertical distance falls to about 0.02 eV. The other spin's edge lies about 0.70 eV higher.", "Holes: 200 mₑ at 14° from [110], 340 at 12° from [101] and 2400 at 17° from [1−1−1], with a harmonic mean of 360. Their density-of-states mass, that of one band with both spins which would hold as many carriers as all their valleys do, is 23.6 mₑ. At the edge's own wavevector, the next band of its spin lies 0.02 eV lower. Among the states within 0.1 eV of the edge, that vertical distance falls to zero. The other spin's edge lies about 3.07 eV lower.", "The gap of these bands, 1.79 eV, is well under HSE06's, 4.21, but HSE06 can overstate the gaps of such compounds, so either may be the nearer.", "The remaining notes are on the crystal's structure and ground state.", "Its volume ends 6% smaller than in the measured structure from which it began. The calculation leaves out thermal and zero-point expansion.", "The magnetic order is undecided, since the lowest states are too close to rank with confidence."], "on_the_method": {"known_error": "We have no test on magnets or on crystals of molecules or on bands as narrow as its electrons' and holes', whose masses depend strongly on the functional, and whose real carriers often hop as small polarons."}}, "run_times": {"this_property": ["r²SCAN+rVV10 single point with band energies, 4 runs (54 atoms, 112 k-points, spin-polarised): from 34 s (bands at 71 k-points) to 2.9 min (bands at 320 k-points) on 16 vCPUs, summing to 7.3 min.", "BoltzTraP2, band interpolation and Boltzmann transport (54 atoms, 6 bands, 166 irreducible k-points): 4 s on 4 vCPUs (AMD EPYC).", "Together these used 2.0 vCPU-hours."]}}